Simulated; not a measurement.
{"material": "Ir(111) on LaInO₃(001) (orthorhombic perovskite structure)", "family": "metal films on oxides and halides", "design": {"metal": "Ir(111)", "substrate": "LaInO3(001)"}, "interface": "Ir(111) on LaInO₃(001) (orthorhombic perovskite structure)", "metal_structure": "fcc", "model": "A clean film on a clean face, at 0 K. It is strained to a common cell with at least six of its atoms to a layer, and never to a smaller one or a multiple of that, even where the two lattices match, so it usually meets the face at many different sites. The work of adhesion is the work to part them, or twice the metal's surface energy if that is less. The contact angle follows from it by the Young–Dupré equation.", "method": "r²SCAN+rVV10 with PAW at 450 eV, in the DFT code. The learned potential PET-MAD searched for the face's reconstruction and the film's placing, and DFT relaxed the lowest that it found, with the ceramic's lower half held and the film's outer layers rigid. There is no dipole correction. Each material's crystal and surface energy, and an insulator's band edges, were calculated once beforehand, and aren't among this design's timed runs.", "check_against_measurements": {"summary": "The work of adhesion was compared with published wetting, mostly read at second hand (Harding 1970, Ogino 1973, Li 1992, Gladkikh 2015, and others). Nearly all is of liquid drops, whose works were divided by 0.78, the median ratio of the liquids' measured tensions to the calculated surface energies. On 46 pairs, changes were 0.73 J/m² off, against 0.84 for predicting none, but changes of substrate alone were no better than predicting none, and Fe, Co and Ni on silica came out about 1 J/m² too low. So the least change is supported only for a change of metal. A single contact angle, fitted to all pairs, does better, at 0.60. Pairs that reacted in the laboratory were left out, though some are allowed here, such as Ti on MgO. The angle was not scored, and the height and the barrier are unchecked. Three pairs that were found later, on Y₂O₃ and BaTiO₃, were missed by 0.4 to 0.6 J/m², and leave those figures nearly as they are. Only 16 of the listed crystals were compared, so the rest are unchecked, as are films of Sb, Bi and compounds.", "properties": {"work of adhesion": {"bar": "missed, with an error in a change of 0.73 J/m² where at most 0.45 was allowed, and 73% of signs right where 80% were needed", "least_change_taken_as_resolved": "0.8 J/m²"}}, "failed": {"a work of adhesion's change between two substrates": "an error in a change of 0.68 J/m², against a bar of 0.45 and 0.60 for predicting no change"}}, "work_of_adhesion_J_per_m2": 1.99, "work_to_part_J_per_m2": 1.99, "work_to_part_before_sides_relax_J_per_m2": 2.65, "work_to_part_by_PET_MAD_J_per_m2": 1.42, "given_back_as_sides_relax_J_per_m2": {"film": 0.09, "ceramic": 0.56}, "contact_angle_degrees": 108, "metal_surface_energy_J_per_m2": 2.91, "ceramic_surface_energy_mean_of_both_faces_J_per_m2": 1.44, "first_layer_above_highest_ceramic_atom_angstrom": 1.74, "first_layer_to_nearest_ceramic_atom": {"Ir–O": {"least_angstrom": 2.01, "mean_angstrom": 2.69, "film_atoms": 22, "film_atoms_near_the_least": 10, "near_means_within_angstrom": 0.35}, "Ir–La": {"least_angstrom": 2.95, "mean_angstrom": 3.57, "film_atoms": 22, "film_atoms_near_the_least": 7, "near_means_within_angstrom": 0.35}, "Ir–In": {"least_angstrom": 2.76, "mean_angstrom": 3.37, "film_atoms": 22, "film_atoms_near_the_least": 6, "near_means_within_angstrom": 0.35}}, "in_the_top_angstrom_of_a_cell_of_the_bare_face": "3 O, 2 La and 2 In", "area_angstrom2": 146.3, "film_principal_strains": [0.0451, -0.0004], "angle_as_laid_between_film_shortest_in_plane_bond_and_face_shortest_repeat_degrees": 7.9, "k_mesh": [3, 2, 1], "electron_barrier_with_HSE06_edges_eV": 1.98, "ceramic_HSE06_gap_on_its_mesh_eV": 4.39, "barrier_range_over_the_middle_atoms_eV": 0.52, "barrier_definition": "The bulk's HSE06 conduction edge, lined up on the electrostatic potential at the slab's middle atoms, less the slab's r²SCAN+rVV10 Fermi level. The range is the span of those atoms' line-ups. That span is between single sites of a thin, relaxed slab, and isn't the mean's error. In 173 test designs the innermost atoms alone moved the mean by at most about 0.25 eV.", "bulk_HSE06_and_r2SCAN_edges_seconds_on_16_CPUs": 162, "crystals": ["LaInO₃ is indexed in Pnma, with a = 5.934 Å, b = 8.219 Å, c = 5.718 Å, as DFT relaxed it. It started from the Crystallography Open Database's entry 2013696, which PET-MAD relaxed first."], "structure_relaxed_by_PET_MAD": {"cell_angstrom": [[5.934, 8.219, 0.0], [-11.869, 8.219, 0.0], [0.0, 0.0, 29.814]], "elements": ["O", "O", "O", "O", "O", "O", "O", "O", "O", "La", "La", "La", "In", "In", "In", "In", "In", "In", "La", "La", "La", "O", "O", "O", "O", "O", "O", "O", "O", "O", "O", "O", "O", "O", "O", "O", "O", "O", "O", "La", "La", "La", "In", "In", "In", "In", "In", "In", "La", "La", "La", "O", "O", "O", "O", "O", "O", "O", "O", "O", "O", "O", "O", "O", "O", "O", "O", "O", "O", "La", "La", "La", "In", "In", "In", "In", "In", "In", "La", "La", "La", "O", "O", "O", "O", "O", "O", "O", "O", "O", "O", "O", "O", "O", "O", "O", "O", "O", "O", "La", "La", "La", "In", "In", "In", "In", "In", "In", "La", "La", "La", "O", "O", "O", "O", "O", "O", "O", "O", "O", "Ir", "Ir", "Ir", "Ir", "Ir", "Ir", "Ir", "Ir", "Ir", "Ir", "Ir", "Ir", "Ir", "Ir", "Ir", "Ir", "Ir", "Ir", "Ir", "Ir", "Ir", "Ir", "Ir", "Ir", "Ir", "Ir", "Ir", "Ir", "Ir", "Ir", "Ir", "Ir", "Ir", "Ir", "Ir", "Ir", "Ir", "Ir", "Ir", "Ir", "Ir", "Ir", "Ir", "Ir", "Ir", "Ir", "Ir", "Ir", "Ir", "Ir", "Ir", "Ir", "Ir", "Ir", "Ir", "Ir", "Ir", "Ir", "Ir", "Ir", "Ir", "Ir", "Ir", "Ir", "Ir", "Ir", "Ir", "Ir", "Ir", "Ir", "Ir", "Ir", "Ir", "Ir", "Ir", "Ir", "Ir", "Ir", "Ir", "Ir", "Ir", "Ir", "Ir", "Ir", "Ir", "Ir", "Ir", "Ir"], "positions_angstrom": [[-2.152, 12.416, 5.5], [-8.086, 12.416, 5.5], [-2.152, 4.197, 5.5], [-8.086, 8.13, 5.5], [3.782, 8.13, 5.5], [-2.152, 8.13, 5.5], [0.314, 10.273, 5.646], [-5.62, 10.273, 5.646], [0.314, 2.054, 5.646], [-3.191, 14.382, 6.271], [2.743, 6.163, 6.271], [-3.191, 6.163, 6.271], [-6.187, 8.302, 6.353], [5.682, 8.302, 6.353], [-0.253, 8.302, 6.353], [-6.187, 12.244, 6.353], [-0.253, 4.025, 6.353], [-0.253, 12.244, 6.353], [-3.24, 10.273, 6.011], [-9.175, 10.273, 6.011], [2.694, 10.273, 6.011], [-5.663, 14.383, 6.522], [0.272, 6.164, 6.522], [-5.663, 6.164, 6.522], [-4.272, 11.923, 7.445], [1.663, 3.704, 7.445], [-4.272, 3.704, 7.445], [-4.272, 8.623, 7.445], [-10.206, 8.623, 7.445], [1.662, 8.623, 7.445], [-1.091, 11.975, 8.256], [-7.026, 11.975, 8.256], [-1.091, 3.756, 8.256], [-1.092, 8.572, 8.255], [-7.026, 8.572, 8.255], [4.842, 8.572, 8.255], [-8.638, 6.164, 8.518], [3.23, 6.164, 8.518], [-2.704, 6.164, 8.518], [-5.642, 10.273, 9.151], [0.292, 2.054, 9.151], [0.292, 10.273, 9.151], [-2.988, 8.228, 9.166], [-8.923, 8.228, 9.166], [2.946, 8.228, 9.166], [-2.988, 12.318, 9.167], [2.946, 4.099, 9.167], [-2.988, 4.099, 9.167], [-6.223, 6.164, 9.259], [-6.223, 14.383, 9.259], [-0.289, 6.164, 9.259], [-3.253, 10.273, 9.793], [-9.187, 10.273, 9.793], [2.681, 10.273, 9.793], [-4.758, 12.816, 10.318], [1.177, 4.597, 10.318], [-4.758, 4.597, 10.318], [-10.692, 7.732, 10.318], [1.177, 7.732, 10.318], [-4.758, 7.732, 10.318], [-1.799, 12.871, 10.897], [-7.734, 12.856, 10.914], [-1.803, 4.611, 10.947], [-7.76, 7.706, 10.931], [4.131, 7.693, 10.923], [-1.778, 7.675, 10.911], [-0.282, 10.286, 11.455], [-6.258, 10.256, 11.44], [-0.303, 2.054, 11.474], [-3.33, 14.366, 11.924], [2.68, 6.162, 12.011], [-3.286, 6.171, 11.978], [-5.962, 8.22, 12.039], [5.871, 8.225, 12.059], [-0.016, 8.234, 12.069], [-5.982, 12.297, 12.053], [-0.025, 4.107, 12.073], [-0.045, 12.334, 12.042], [-2.72, 10.267, 12.181], [-8.66, 10.23, 12.182], [-2.721, 2.114, 12.199], [-5.759, 14.375, 12.638], [0.296, 6.166, 12.679], [-5.698, 6.166, 12.604], [-4.215, 11.809, 13.2], [1.764, 3.589, 13.223], [-4.188, 3.698, 13.219], [-4.181, 8.689, 13.201], [-10.18, 8.693, 13.258], [1.784, 8.74, 13.212], [-1.37, 11.922, 13.753], [-7.257, 11.777, 13.739], [-1.284, 3.636, 13.853], [-1.319, 8.776, 13.729], [-7.231, 8.588, 13.792], [4.627, 8.682, 13.85], [-8.889, 6.15, 14.284], [3.179, 6.158, 14.404], [-2.565, 6.18, 14.273], [-5.714, 10.188, 14.822], [0.284, 2.048, 14.791], [0.152, 10.367, 14.826], [-2.938, 8.159, 15.043], [-8.974, 8.097, 15.059], [2.873, 8.263, 15.088], [-3.102, 12.346, 15.052], [3.02, 4.064, 15.088], [-3.085, 4.266, 15.08], [-6.421, 6.203, 14.824], [-6.273, 14.394, 14.898], [-0.209, 6.1, 14.938], [-3.387, 10.235, 15.625], [-9.103, 10.092, 15.636], [-3.552, 2.269, 15.704], [-5.195, 12.481, 15.698], [0.998, 4.145, 15.792], [-5.237, 4.517, 15.737], [-11.0, 7.978, 16.0], [0.785, 8.095, 15.706], [-4.945, 7.823, 15.722], [-0.403, 18.061, 17.828], [-1.523, 15.498, 17.722], [3.447, 21.048, 17.718], [2.371, 18.444, 17.716], [-1.979, 20.356, 17.75], [-3.044, 17.858, 17.712], [-4.215, 15.067, 17.745], [0.714, 20.707, 17.73], [-4.721, 20.052, 17.774], [-5.794, 17.245, 17.744], [-0.968, 22.88, 17.875], [-6.363, 22.16, 17.887], [-7.346, 19.568, 17.818], [-2.503, 25.039, 17.782], [-3.593, 22.539, 17.836], [-7.944, 24.352, 17.723], [-8.935, 21.756, 17.764], [-10.008, 19.057, 17.745], [-5.247, 24.715, 17.735], [1.196, 15.842, 17.726], [-11.631, 21.329, 17.71], [-6.84, 27.009, 17.811], [0.907, 19.087, 19.904], [-0.206, 16.412, 19.928], [-1.248, 13.826, 19.905], [3.568, 19.447, 19.942], [-0.716, 21.278, 19.965], [-1.816, 18.697, 19.961], [-2.911, 16.117, 19.915], [1.986, 21.73, 19.877], [-3.433, 20.928, 19.964], [-4.514, 18.346, 19.889], [-5.599, 15.679, 19.99], [-5.061, 23.193, 19.965], [-6.136, 20.538, 19.981], [-7.174, 17.93, 19.921], [-2.371, 23.547, 20.004], [-6.679, 25.4, 19.927], [-7.77, 22.814, 19.992], [-8.843, 20.174, 19.953], [-3.984, 25.772, 19.93], [-9.389, 25.044, 19.899], [-10.456, 22.435, 19.886], [-11.503, 19.79, 19.912], [2.12, 20.07, 22.101], [1.041, 17.455, 22.101], [-0.038, 14.839, 22.101], [-1.116, 12.224, 22.101], [0.502, 22.311, 22.101], [-0.577, 19.696, 22.101], [-1.656, 17.081, 22.101], [-2.735, 14.466, 22.101], [-2.195, 21.938, 22.101], [-3.274, 19.322, 22.101], [-4.353, 16.707, 22.101], [-3.814, 24.179, 22.101], [-4.893, 21.564, 22.101], [-5.972, 18.949, 22.101], [-7.051, 16.334, 22.101], [-5.432, 26.421, 22.101], [-6.511, 23.806, 22.101], [-7.59, 21.19, 22.101], [-8.669, 18.575, 22.101], [-8.13, 26.047, 22.101], [-9.209, 23.432, 22.101], [-10.288, 20.817, 22.101], [-0.397, 18.077, 24.314], [-1.476, 15.462, 24.314], [3.379, 21.066, 24.314], [2.3, 18.451, 24.314], [-2.016, 20.319, 24.314], [-3.095, 17.704, 24.314], [-4.174, 15.088, 24.314], [0.682, 20.692, 24.314], [-4.713, 19.945, 24.314], [-5.792, 17.33, 24.314], [-0.937, 22.934, 24.314], [-6.332, 22.187, 24.314], [-7.41, 19.572, 24.314], [-2.555, 25.176, 24.314], [-3.634, 22.56, 24.314], [-7.95, 24.428, 24.314], [-9.029, 21.813, 24.314], [-10.108, 19.198, 24.314], [-5.252, 24.802, 24.314], [1.221, 15.836, 24.314], [-11.726, 21.44, 24.314], [-6.871, 27.044, 24.314]]}, "structure_relaxed_by_DFT": {"cell_angstrom": [[5.934, 8.219, 0.0], [-11.869, 8.219, 0.0], [0.0, 0.0, 29.814]], "elements": ["O", "O", "O", "O", "O", "O", "O", "O", "O", "La", "La", "La", "In", "In", "In", "In", "In", "In", "La", "La", "La", "O", "O", "O", "O", "O", "O", "O", "O", "O", "O", "O", "O", "O", "O", "O", "O", "O", "O", "La", "La", "La", "In", "In", "In", "In", "In", "In", "La", "La", "La", "O", "O", "O", "O", "O", "O", "O", "O", "O", "O", "O", "O", "O", "O", "O", "O", "O", "O", "La", "La", "La", "In", "In", "In", "In", "In", "In", "La", "La", "La", "O", "O", "O", "O", "O", "O", "O", "O", "O", "O", "O", "O", "O", "O", "O", "O", "O", "O", "La", "La", "La", "In", "In", "In", "In", "In", "In", "La", "La", "La", "O", "O", "O", "O", "O", "O", "O", "O", "O", "Ir", "Ir", "Ir", "Ir", "Ir", "Ir", "Ir", "Ir", "Ir", "Ir", "Ir", "Ir", "Ir", "Ir", "Ir", "Ir", "Ir", "Ir", "Ir", "Ir", "Ir", "Ir", "Ir", "Ir", "Ir", "Ir", "Ir", "Ir", "Ir", "Ir", "Ir", "Ir", "Ir", "Ir", "Ir", "Ir", "Ir", "Ir", "Ir", "Ir", "Ir", "Ir", "Ir", "Ir", "Ir", "Ir", "Ir", "Ir", "Ir", "Ir", "Ir", "Ir", "Ir", "Ir", "Ir", "Ir", "Ir", "Ir", "Ir", "Ir", "Ir", "Ir", "Ir", "Ir", "Ir", "Ir", "Ir", "Ir", "Ir", "Ir", "Ir", "Ir", "Ir", "Ir", "Ir", "Ir", "Ir", "Ir", "Ir", "Ir", "Ir", "Ir", "Ir", "Ir", "Ir", "Ir", "Ir", "Ir"], "positions_angstrom": [[-2.152, 12.416, 5.5], [-8.086, 12.416, 5.5], [-2.152, 4.197, 5.5], [-8.086, 8.13, 5.5], [3.782, 8.13, 5.5], [-2.152, 8.13, 5.5], [0.314, 10.273, 5.646], [-5.62, 10.273, 5.646], [0.314, 2.054, 5.646], [-3.191, 14.382, 6.271], [2.743, 6.163, 6.271], [-3.191, 6.163, 6.271], [-6.187, 8.302, 6.353], [5.682, 8.302, 6.353], [-0.253, 8.302, 6.353], [-6.187, 12.244, 6.353], [-0.253, 4.025, 6.353], [-0.253, 12.244, 6.353], [-3.24, 10.273, 6.011], [-9.175, 10.273, 6.011], [2.694, 10.273, 6.011], [-5.663, 14.383, 6.522], [0.272, 6.164, 6.522], [-5.663, 6.164, 6.522], [-4.272, 11.923, 7.445], [1.663, 3.704, 7.445], [-4.272, 3.704, 7.445], [-4.272, 8.623, 7.445], [-10.206, 8.623, 7.445], [1.662, 8.623, 7.445], [-1.091, 11.975, 8.256], [-7.026, 11.975, 8.256], [-1.091, 3.756, 8.256], [-1.092, 8.572, 8.255], [-7.026, 8.572, 8.255], [4.842, 8.572, 8.255], [-8.638, 6.164, 8.518], [3.23, 6.164, 8.518], [-2.704, 6.164, 8.518], [-5.642, 10.273, 9.151], [0.292, 2.054, 9.151], [0.292, 10.273, 9.151], [-2.988, 8.228, 9.166], [-8.923, 8.228, 9.166], [2.946, 8.228, 9.166], [-2.988, 12.318, 9.167], [2.946, 4.099, 9.167], [-2.988, 4.099, 9.167], [-6.223, 6.164, 9.259], [-6.223, 14.383, 9.259], [-0.289, 6.164, 9.259], [-3.253, 10.273, 9.793], [-9.187, 10.273, 9.793], [2.681, 10.273, 9.793], [-4.758, 12.816, 10.318], [1.177, 4.597, 10.318], [-4.758, 4.597, 10.318], [-10.692, 7.732, 10.318], [1.177, 7.732, 10.318], [-4.758, 7.732, 10.318], [-1.81, 12.86, 10.906], [-7.745, 12.839, 10.924], [-1.814, 4.6, 10.953], [-7.771, 7.722, 10.942], [4.12, 7.7, 10.927], [-1.784, 7.688, 10.916], [-0.277, 10.29, 11.461], [-6.261, 10.258, 11.445], [-0.307, 2.048, 11.483], [-3.325, 14.367, 11.918], [2.686, 6.156, 12.004], [-3.277, 6.178, 11.969], [-5.96, 8.224, 12.026], [5.867, 8.219, 12.044], [-0.02, 8.235, 12.059], [-5.982, 12.296, 12.048], [-0.03, 4.102, 12.058], [-0.045, 12.337, 12.032], [-2.735, 10.274, 12.167], [-8.667, 10.229, 12.162], [-2.745, 2.108, 12.177], [-5.774, 14.37, 12.626], [0.286, 6.166, 12.649], [-5.698, 6.169, 12.58], [-4.225, 11.809, 13.197], [1.756, 3.59, 13.208], [-4.194, 3.703, 13.212], [-4.183, 8.68, 13.184], [-10.18, 8.671, 13.243], [1.769, 8.74, 13.209], [-1.372, 11.944, 13.745], [-7.259, 11.779, 13.734], [-1.289, 3.616, 13.837], [-1.327, 8.797, 13.706], [-7.227, 8.58, 13.788], [4.621, 8.649, 13.842], [-8.887, 6.147, 14.275], [3.132, 6.153, 14.418], [-2.524, 6.172, 14.268], [-5.698, 10.189, 14.801], [0.29, 2.026, 14.739], [0.137, 10.378, 14.797], [-2.907, 8.152, 15.029], [-8.964, 8.089, 15.044], [2.855, 8.279, 15.08], [-3.099, 12.353, 15.054], [3.024, 4.045, 15.086], [-3.082, 4.266, 15.056], [-6.401, 6.222, 14.787], [-6.28, 14.409, 14.872], [-0.14, 6.059, 14.905], [-3.388, 10.232, 15.594], [-9.112, 10.083, 15.6], [-3.571, 2.273, 15.675], [-5.198, 12.495, 15.681], [0.992, 4.086, 15.758], [-5.224, 4.54, 15.721], [-10.994, 7.971, 15.987], [0.761, 8.113, 15.691], [-4.905, 7.801, 15.69], [-0.398, 18.072, 17.78], [-1.51, 15.507, 17.68], [3.451, 21.018, 17.71], [2.374, 18.438, 17.672], [-1.976, 20.34, 17.726], [-3.03, 17.852, 17.667], [-4.203, 15.061, 17.715], [0.715, 20.691, 17.695], [-4.721, 20.048, 17.738], [-5.794, 17.238, 17.707], [-0.954, 22.883, 17.824], [-6.346, 22.18, 17.83], [-7.35, 19.588, 17.768], [-2.498, 25.033, 17.76], [-3.579, 22.541, 17.786], [-7.939, 24.354, 17.704], [-8.931, 21.771, 17.731], [-10.007, 19.061, 17.71], [-5.243, 24.725, 17.704], [1.198, 15.842, 17.686], [-11.633, 21.33, 17.678], [-6.831, 27.015, 17.765], [0.904, 19.078, 19.855], [-0.197, 16.423, 19.874], [-1.244, 13.852, 19.841], [3.567, 19.435, 19.884], [-0.703, 21.293, 19.912], [-1.823, 18.692, 19.905], [-2.912, 16.111, 19.859], [1.982, 21.708, 19.832], [-3.434, 20.926, 19.907], [-4.52, 18.334, 19.832], [-5.584, 15.686, 19.935], [-5.054, 23.187, 19.907], [-6.131, 20.547, 19.93], [-7.178, 17.949, 19.864], [-2.371, 23.534, 19.958], [-6.676, 25.407, 19.877], [-7.761, 22.819, 19.945], [-8.842, 20.175, 19.892], [-3.986, 25.76, 19.871], [-9.387, 25.049, 19.844], [-10.456, 22.436, 19.829], [-11.5, 19.792, 19.866], [2.123, 20.075, 22.046], [1.044, 17.46, 22.046], [-0.035, 14.845, 22.046], [-1.114, 12.23, 22.046], [0.505, 22.317, 22.046], [-0.574, 19.701, 22.046], [-1.653, 17.086, 22.046], [-2.732, 14.471, 22.046], [-2.193, 21.943, 22.046], [-3.272, 19.328, 22.046], [-4.351, 16.713, 22.046], [-3.811, 24.185, 22.046], [-4.89, 21.569, 22.046], [-5.969, 18.954, 22.046], [-7.048, 16.339, 22.046], [-5.43, 26.426, 22.046], [-6.508, 23.811, 22.046], [-7.587, 21.196, 22.046], [-8.666, 18.581, 22.046], [-8.127, 26.053, 22.046], [-9.206, 23.437, 22.046], [-10.285, 20.822, 22.046], [-0.394, 18.082, 24.26], [-1.473, 15.467, 24.26], [3.382, 21.071, 24.26], [2.303, 18.456, 24.26], [-2.013, 20.324, 24.26], [-3.092, 17.709, 24.26], [-4.171, 15.094, 24.26], [0.685, 20.698, 24.26], [-4.71, 19.95, 24.26], [-5.789, 17.335, 24.26], [-0.934, 22.939, 24.26], [-6.329, 22.192, 24.26], [-7.408, 19.577, 24.26], [-2.552, 25.181, 24.26], [-3.631, 22.566, 24.26], [-7.947, 24.434, 24.26], [-9.026, 21.818, 24.26], [-10.105, 19.203, 24.26], [-5.25, 24.807, 24.26], [1.224, 15.841, 24.26], [-11.724, 21.445, 24.26], [-6.868, 27.049, 24.26]]}, "notes_on_the_results": {"warnings": ["The ceramic's top, from which the height is taken, is at its highest O, and 0.24 Å above the bare face's. Of the atoms in its outer 1 Å, 1 of 9 O has risen by 0.24 Å, 6 of 6 In have risen by 0.13 to 0.19 Å and 5 of 6 La have sunk by 0.11 to 0.49 Å. The rest have kept their heights within 0.1 Å."]}, "run_times": ["search of a film's placings with PET-MAD (208 atoms): 293 s on 16 vCPUs (AMD EPYC).", "r²SCAN+rVV10 relaxation of a slab, 5 runs (88 to 208 atoms): 51 to 1,319 s each on 16 vCPUs (AMD EPYC).", "r²SCAN+rVV10 levels of a slab (208 atoms): 342 s on 16 vCPUs (AMD EPYC)."]}